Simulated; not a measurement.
{"formula": "RbRa2AtO6", "space_group": "R-3", "property": "refractive index and optical absorption", "method": {"name": "r²SCAN by independent particles, moved to HSE06's gap, without excitons, local fields, phonons or spin–orbit coupling", "program": "dft", "known_error": "In our tests on 54 crystals with direct gaps over 1.2 eV, it missed the refractive index measured below the gap by 3% on average, while Abbe numbers were about a quarter too high, and absorption near the edge was often only half the measured."}, "notes": ["If p, d or f levels of At form a band edge, spin–orbit coupling mixes them, which can brighten a weak or forbidden transition, though not one that parity forbids.", "The onsets share the error of HSE06's gap. In our tests on 150 semiconductors to which it gave 1 to 4 eV, HSE06 missed the measured gap by 0.3 eV on average, and was up to about 1 eV too narrow in ionic ones.", "The remaining notes are on the crystal's structure and ground state.", "Nearly all the compounds of At and Ra from which the hull is built are copies of like elements' compounds, so a missing competing phase is likelier than usual.", "Spin–orbit coupling, left out unless a result names it, is strong in At. In our r²SCAN tests it raised four astatides' formation energies by 0.2 eV per At atom, lowered KAtF₄'s by as much, and narrowed the astatides' gaps by up to 0.9 eV.", "The gap in r²SCAN is typically 20 to 30% too narrow, by our tests."], "structure": {"cell": {"a": 6.572, "c": 15.178}, "sites": [["Rb", "3a", 0, 0, 0], ["Ra", "6c", 0, 0, 0.2548], ["At", "3b", 0, 0, 0.5], ["O", "18f", 0.0554, 0.2708, 0.5764]], "relaxed_in": "r²SCAN", "starting_structure": "a guess, made by putting other elements into another crystal's structure, with its cell estimated from like compounds, by learned potentials and a fit to DFT's volumes"}, "values": {"refractive_index_at_long_wavelengths": 1.89, "electronic_permittivity": 3.59, "refractive_index_at_589_nm": 1.94, "refractive_index_at_589_nm_by_polarisation": {"across c": 1.94, "along c": 1.93}, "birefringence_at_long_wavelengths": 0.01, "birefringence_at_589_nm": 0.012, "abbe_number": 25, "onset_of_direct_absorption_at_1_per_μm_eV": 3.49, "onset_above_band_gap_eV": 0.54, "onset_of_direct_absorption_at_10_per_μm_eV": 4.19, "direct_absorption_at_589_nm_per_μm": 0, "efficiency_of_an_ideal_solar_cell_0.5_μm_thick_by_direct_absorption_percent": 1.2}, "ground_state": {"method": "r²SCAN", "program": "dft", "energy_above_hull_meV_per_atom": 0, "magnetic_order": "none"}, "notes_on_the_results": {"notes": ["Every transition is moved up by 1.10 eV, which makes the least direct gap 3.33 eV, as in HSE06. The band gap in HSE06 is 2.95 eV, and without phonons nothing is absorbed between the two.", "The transition across r²SCAN's least direct gap, at Γ, is forbidden or nearly so: its Kane energy 2|p|²/m is under 0.01 eV. The first transition at that point whose mean Kane energy is 1 eV or more lies 0.52 eV higher.", "The polarisations' onsets lie close together: their spread, from where one reaches 1 per μm to where all do, is 0.04 eV.", "Up to 10 eV, the mean ε₂, smoothed by 0.1 eV, has peaks of 3.1 at 4.5 eV and 8.2 at 8.2 eV.", "Sunlight (AM1.5G) offers 2.2 mA/cm² above the band gap of 2.95 eV, of which a film 500 nm thick on a mirror, with no reflection at its front, absorbs 0.5 by direct transitions. With only the radiative loss of a perfect absorber with that gap, a film's efficiency would be 1.2%. With so indirect a gap a real film also absorbs with a phonon's help, as silicon does, and could be far more efficient."]}, "run_times": {"this_property": ["HSE06 single point with band energies (10 atoms, 4×4×4 k-mesh, bands at 2 k-points): 29 s on 16 vCPUs (Intel Xeon).", "r²SCAN single point with independent-particle optics, 2 runs (10 atoms, 98 k-points): 25 s (1 k-point for the optics, 27 empty bands) and 7.7 min (48 empty bands, k·p interpolation between the k-points) on 4 vCPUs (Intel Xeon).", "Together these used 40 vCPU-minutes."]}}